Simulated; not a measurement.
{"formula": "Ba2GaSnAs", "space_group": "P2_1/m", "property": "Seebeck coefficient against doping and temperature", "of": {"carriers": "electrons"}, "method": {"name": "Boltzmann equation at a constant relaxation time, on r²SCAN's bands with spin–orbit coupling and without rVV10", "program": "The DFT code and BoltzTraP2 26.3.1", "known_error": "In our tests on six undoped semimetals at 300 K, it had the wrong sign in four, and missed the measured coefficients by 9 to 177 μV/K. In later tests with the DFT code on ScAs and WSi₂, whose bands overlap by over 1 eV, it had the right signs, and missed their small coefficients by up to 7 μV/K. In our tests on 18 doped crystals with gaps under 1 eV in r²SCAN, it missed 76 measured coefficients by 24 μV/K in the median, and nine in ten by under 100. Our checks add no k-points between the lines that a note describes, so a value can occasionally be off by several times what they show, above all where many bands cross near an edge, as in a supercell."}, "notes": ["The undoped values hang on the gap, and the coefficient above all on the assumption that electrons and holes have the same relaxation time.", "Each mass is that of one parabolic band with as many electrons and the same conductivity or Seebeck coefficient. Those are of the electrons alone, and count the undoped crystal's own among them.", "The values without an axis are for grains of all orientations side by side. In so low a symmetry the axes are the conductivity's principal ones, which are found anew at each doping and temperature.", "While one sign of carrier conducts, the coefficient depends on how the relaxation time changes with energy, and not on its length. The second set of values has scattering in proportion to the density of states, which in doped crystals missed measurements by more, nearly always falling short, and sometimes had the wrong sign.", "The highest power factor is sought among the dopings of 10¹⁷ to 10²¹ per cm³ that give the coefficient the carriers' own sign, and leave the Fermi level within 0.5 eV of the gap.", "Doping only moves the Fermi level in the static crystal's bands, which is crude at 10²¹ per cm³. Phonon drag and polarons are left out, and whether the crystal can be so doped or so heated isn't calculated."], "caution": "Some of these results are doubtful; see the notes after them.", "values": {"net_doping_per_cm3": [1e+18, 1e+19, 1e+20, 1e+21], "seebeck_coefficient_microvolt_per_K": {"300 K": [16, -77, -159, -39], "600 K": [26, 6, -133, -75], "900 K": [17, 9, -65, -102]}, "seebeck_coefficient_with_scattering_by_density_of_states_microvolt_per_K": {"300 K": [127, 124, -63, -14], "600 K": [96, 98, 71, -41], "900 K": [77, 78, 78, -43]}, "seebeck_coefficient_by_axis_microvolt_per_K": {"best conducting": {"300 K": [76, -7, -160, -52], "600 K": [70, 54, -103, -92], "900 K": [52, 45, -30, -118]}, "second": {"300 K": [-155, -227, -155, -13], "600 K": [-98, -126, -183, -38], "900 K": [-75, -86, -150, -62]}, "third": {"300 K": [-63, -119, -169, -40], "600 K": [-88, -90, -162, -69], "900 K": [-102, -101, -115, -92]}}, "conductivity_over_relaxation_time_1e18_per_ohm_m_s": {"300 K": [1.4, 1.4, 5.2, 36], "600 K": [4.8, 4.7, 6.0, 33], "900 K": [8.8, 8.7, 9.0, 30]}, "conductivity_over_relaxation_time_by_axis_1e18_per_ohm_m_s": {"best conducting": {"300 K": [3.0, 2.7, 7.8, 63], "600 K": [11, 10, 11, 60], "900 K": [20, 19, 18, 58]}, "second": {"300 K": [0.86, 1.2, 6.2, 30], "600 K": [2.6, 2.7, 5.4, 25], "900 K": [4.5, 4.5, 5.9, 22]}, "third": {"300 K": [0.39, 0.43, 1.7, 14], "600 K": [1.3, 1.3, 2.0, 12], "900 K": [2.3, 2.3, 2.9, 11]}}, "undoped_seebeck_coefficient_microvolt_per_K": {"300 K": 27, "600 K": 28, "900 K": 18}, "undoped_seebeck_coefficient_with_scattering_by_density_of_states_microvolt_per_K": {"300 K": 126, "600 K": 95, "900 K": 77}, "undoped_seebeck_coefficient_by_axis_microvolt_per_K": {"best conducting": {"300 K": 83, "600 K": 72, "900 K": 52}, "second": {"300 K": -140, "600 K": -95, "900 K": -74}, "third": {"300 K": -60, "600 K": -88, "900 K": -102}}, "undoped_conductivity_over_relaxation_time_1e18_per_ohm_m_s": {"300 K": 1.4, "600 K": 4.9, "900 K": 8.8}, "undoped_conductivity_over_relaxation_time_by_axis_1e18_per_ohm_m_s": {"best conducting": {"300 K": 3.1, "600 K": 11, "900 K": 20}, "second": {"300 K": 0.84, "600 K": 2.6, "900 K": 4.5}, "third": {"300 K": 0.39, "600 K": 1.3, "900 K": 2.3}}, "undoped_carriers_of_each_sign_per_cm3": {"300 K": 8.1e+18, "600 K": 3.3e+19, "900 K": 7.6e+19}, "fermi_level_above_the_conduction_band_bottom_eV": {"300 K": [-0.05, -0.03, 0.03, 0.19], "600 K": [-0.08, -0.07, -0.01, 0.18], "900 K": [-0.11, -0.1, -0.05, 0.16]}, "conductivity_mass_in_electron_masses": {"300 K": [0.51, 0.52, 0.55, 0.79], "600 K": [0.63, 0.63, 0.65, 0.87], "900 K": [0.74, 0.75, 0.76, 0.94]}, "seebeck_mass_in_electron_masses": {"300 K": [1.5, 1.5, 1.5, 1.3], "600 K": [1.5, 1.5, 1.5, 1.3], "900 K": [1.4, 1.4, 1.4, 1.3]}, "highest_power_factor_over_relaxation_time_1e10_W_per_m_K2_s": {"300 K": 14, "600 K": 26, "900 K": 33}, "doping_at_that_power_factor_per_cm3": {"300 K": 2e+20, "600 K": 4e+20, "900 K": 7e+20}, "seebeck_coefficient_at_that_power_factor_microvolt_per_K": {"300 K": -134, "600 K": -128, "900 K": -119}, "gap_of_these_bands_eV": 0.03}, "structure": {"cell": {"a": 7.931, "b": 4.608, "c": 10.139, "beta": 107.24}, "sites": [["Ba", "2e", 0.1972, 0.25, 0.4019], ["Ba", "2e", 0.238, 0.25, 0.9672], ["Ga", "2e", 0.516, 0.25, 0.7381], ["Sn", "2e", 0.6724, 0.25, 0.3004], ["As", "2e", 0.8292, 0.25, 0.8263]], "relaxed_in": "r²SCAN+rVV10", "starting_structure": "a calculated one from the Alexandria database"}, "ground_state": {"method": "r²SCAN+rVV10", "program": "dft", "energy_above_hull_meV_per_atom": 38, "magnetic_order": "none"}, "notes_on_the_results": {"notes": ["The undoped crystal's own electrons and holes change the coefficient by 10 μV/K or more up to 10¹⁹ per cm³ at 300 K, up to 10²⁰ at 600 K and up to 10²⁰ at 900 K, and the second set's often at heavier doping and lower temperature too. Those values, of which some even have their sign reversed, hang on the gap, and on giving electrons and holes the same relaxation time. r²SCAN usually makes a gap too narrow. HSE06 gives these bands a gap of 0.22 eV.", "The bands have a gap of 0.03 eV, against a gap or overlap of under 0.05 eV without spin–orbit coupling. A narrow gap or an overlap can change much with the method, and these results with it.", "Within 0.3 eV of their bottom, the conduction bands have minima at a point near k = (0.33, 0.44, −0.25) (4 valleys) and at the zone-boundary point k = (0.5, 0.5, −0.5) (one valley, 0.04 eV higher). Here k is in the reciprocal axes of the conventional cell. Valleys with a barrier of under 15 meV between them count as one. Where two bands cross, the interpolation can make the crossing look like a valley.", "The sums count the calculated bands' states within 1.2 eV of the band edges, with BoltzTraP2's limit on the Fermi function's argument (fd._FD_XMAX) set to 60. For the second set, our script finds the mean squared velocity at each energy in bins of 0.005 meV, on up to eight randomly shifted k-meshes.", "BoltzTraP2 interpolated the bands from 1,175 k-points that symmetry leaves distinct, and misses further points near the edges by about 1 meV. The crystal's lattice planes lie up to 9.7 Å apart, so each k-point near a band edge was put on a line of 12 across the zone, at right angles to those planes. As a check, the sums were repeated with lines of half as many, and with a Fourier series that is smoother from one line to the next, and on a coarser mesh of the interpolated bands, each time with other random shifts. That changes the given tables of Seebeck coefficients and conductivities by 1% or less, with a coefficient's size taken as at least 86 μV/K and at most 500.", "If the real crystal has a gap, even HSE06 may leave it too narrow or closed, since the structure was relaxed without one, which can move the bonds that set it.", "The remaining notes are on the crystal's structure and ground state.", "The ground state's bands, in r²SCAN+rVV10, touch or overlap only slightly, and that functional can close a real gap."]}, "run_times": {"this_property": ["r²SCAN single point (10 atoms, 32 k-points): 11 s on 4 vCPUs (Intel Xeon).", "r²SCAN single point (10 atoms, 270 k-points): 15 s on 16 vCPUs (Intel Xeon).", "r²SCAN single point with band energies, 2 runs (10 atoms, 120 k-points): 10 s (bands at 20 k-points) and 14 s (bands at 209 k-points) on 16 vCPUs.", "r²SCAN single point with band energies (10 atoms, 120 k-points, bands at 15 k-points): 35 s on 4 vCPUs (Intel Xeon).", "r²SCAN+SOC single point with band energies, 4 runs (10 atoms, 144 k-points): from 33 s (bands at 39 k-points) to 2.5 min (bands at 258 k-points) on 16 vCPUs, summing to 4.4 min.", "r²SCAN+SOC single point with band energies, 3 runs (10 atoms, 144 k-points): from 86 s to 3.2 min (both of those: bands at 235 k-points) on 16 vCPUs (Intel Xeon), summing to 6.6 min.", "BoltzTraP2, band interpolation and Boltzmann transport, 4 runs (10 atoms, 9 bands): from 16 s to 38 s (both of those: 1,175 irreducible k-points) on 4 vCPUs (AMD EPYC), summing to 1.9 min.", "BoltzTraP2, band interpolation and search for valleys (10 atoms, 9 bands, 477 irreducible k-points): 13 s on 4 vCPUs (Intel Xeon).", "Together these used 3.3 vCPU-hours."]}}